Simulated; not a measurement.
{"formula": "CrCuAu6", "space_group": "P4/mmm", "property": "optical response and colour of a metal", "method": {"name": "r²SCAN", "program": "dft", "known_error": "In our tests on 21 metals, its reflectance near 633 nm missed the measured one by 4 percentage points in the median, but by 19 to 28 in copper, TiN and AuAl₂, and in an earlier test by 38 in VN."}, "notes": ["The spectrum is that of independent particles, without local fields or spin–orbit coupling. The free electrons' damping isn't calculated, but taken as 0.1 eV. The transitions between bands are smeared by 0.1 eV, and their lifetimes, which would smooth peaks and dips, are left out.", "A reflectance is a flat surface's at normal incidence, and the colour is that of its mirror reflection in daylight. They and ε are means over polarisations. The film is free-standing and has that mean ε, and the sunlight is AM1.5G. The sphere is far smaller than the wavelength, and a value for a range is a mean over photon energy.", "r²SCAN puts the filled d bands of Au too high, so any transitions from them begin too low, in a true metal by some tenths of an eV. These are the figures of the magnetic order that is given, and can change much with that order. The plasma energy and colour can be far off if the moments are false.", "The lowest plasmon is taken as the first energy at which ε₁ rises through zero with an ε₂ under 2, or under 5 if that zero is sharp.", "The remaining notes are on the crystal's structure and ground state.", "r²SCAN puts the magnetic metals Cr, Fe and Co too low in energy beside many of their compounds, so one that has been made can seem unstable, most of all where that element is among its competing phases.", "r²SCAN can give a metal moments that are too large, or that the real one lacks, and can choose the wrong order."], "structure": {"cell": {"a": 4.078, "c": 7.98}, "sites": [["Cr", "1a", 0, 0, 0], ["Cu", "1b", 0, 0, 0.5], ["Au", "1c", 0.5, 0.5, 0], ["Au", "1d", 0.5, 0.5, 0.5], ["Au", "4i", 0, 0.5, 0.2545]], "relaxed_in": "r²SCAN", "starting_structure": "a calculated one from the Alexandria database"}, "values": {"unscreened_plasma_energy_of_free_electrons_eV": 5.79, "least_unscreened_plasma_energy_over_polarisations_eV": 5.58, "polarisation_of_plasmon_and_onset": "none, as they are those of the mean ε", "lowest_plasmon_eV": null, "interband_onset_eV": null, "reflectance_percent": {"450 nm": 53, "550 nm": 57, "633 nm": 70, "650 nm": 72}, "permittivity_at_633_nm": {"ε1": -11, "ε2": 10}, "interband_ε2": {"0.5 eV": 155, "0.75 eV": 68, "1 eV": 38, "1.25 eV": 24, "1.5 eV": 17, "2 eV": 9.6, "3 eV": 9.3, "5 eV": 5.5}, "plasmonic_quality_−ε1/ε2_at_633_nm": 1.1, "colour_CIELAB": {"L*": 81, "a*": 7, "b*": 7, "C*": 10}, "sunlight_absorbed_by_an_opaque_piece_percent": 28, "daylight_through_a_10_nm_film_percent": 37, "width_of_hyperbolic_range_eV": 0.0, "absorption_of_a_small_sphere_in_water_um2_per_um3": {"400 to 700 nm": 24, "700 to 1350 nm": 3.1}, "mean_interband_ε2_from_800_to_2500_nm": 52}, "ground_state": {"method": "r²SCAN", "program": "dft", "energy_above_hull_meV_per_atom": 29, "magnetic_order": "ferromagnetic"}, "notes_on_the_results": {"notes": ["The free electrons' plasma energy is 5.79 eV (5.9 across c and 5.6 along c). The mean ε₁ first rises through zero at 6.02 eV, but with an ε₂ of 4.3 that is too damped to count as a plasmon. With such a loss a zero counts only if its width is under a fifth of its energy, and this one's width is more than that energy. The mean ε has no plasmon up to 24 eV.", "Up to 8 eV, the mean ε₂ of the transitions between bands has a local peak of 149 at 0.4 eV. It is already over 1 at 0.3 eV, the lowest energy that is looked at, so no onset is given.", "The absorption of a small sphere of it in water has no strong, clear peak between 0.5 and 5 eV, but rises to 77 μm² per μm³ by 5 eV. The sphere's plasmon needs ε₁ near −3.5 and a small ε₂.", "From 6.25 eV to 6.48 eV, ε₁ is negative for one polarisation and positive for another, and that is the widest of several such stretches. But to count as hyperbolic it has to be larger in size than ε₂ in both, and no such range is 0.05 eV wide. Within that stretch it comes nearest at 6.36 eV, where ε is −0.04 + 4.4i across c and 0.24 + 4.4i along c."]}, "run_times": {"this_property": ["r²SCAN single point with independent-particle optics (8 atoms, 648 k-points, 324-point k-mesh for the optics, 123 bands, k·p interpolation between the k-points, spin-polarised): 2.4 min on 4 vCPUs (AMD EPYC)."]}}